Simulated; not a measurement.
{"formula": "Zr2FeRu", "space_group": "P4/mmm", "property": "altermagnetism and spin splitting", "method": {"name": "r²SCAN", "program": "dft", "known_error": "Its classing of a given order agreed with a second analysis for all 137 antiferromagnets in our tests, so it is as sure as the calculated order and structure."}, "notes": ["The remaining notes are on the crystal's structure and ground state.", "r²SCAN puts the magnetic metals Cr, Fe and Co too low in energy beside many of their compounds, so one that has been made can seem unstable, most of all where that element is among its competing phases.", "r²SCAN can give a metal moments that are too large, or that the real one lacks, and can choose the wrong order."], "structure": {"cell": {"a": 4.57, "c": 3.227}, "sites": [["Zr", "2e", 0, 0.5, 0.5], ["Fe", "1a", 0, 0, 0], ["Ru", "1c", 0.5, 0.5, 0]], "relaxed_in": "r²SCAN", "starting_structure": "a calculated one from the Alexandria database"}, "values": {"is_altermagnet": false, "largest_spin_moment_within_a_sphere_μB": 1.66}, "ground_state": {"method": "r²SCAN", "program": "dft", "energy_above_hull_meV_per_atom": 64, "magnetic_order": "antiferromagnetic"}, "notes_on_the_results": {"notes": ["In the calculated order, spins are parallel out to 3.23 Å, and opposed in all of the Fe–Fe pairs at 4.57 Å and in all at 5.59 Å. The real crystal's pattern can be another.", "It isn't an altermagnet, since a translation takes one spin's atoms to the other's, which makes the two spins' bands the same at every k-point. None of the orders that were searched is one."]}}